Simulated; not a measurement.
{"series": "Exchange of NMe2 in TiCp(NMe2)3 with a co-reactant, in the gas", "what_changes": "the co-reactant", "about": "These values are gathered from the members' own records, and the series may have further members that aren't given here. A pair of members is compared in the methods that have both. The methods disagree on it if two put it in opposite orders, each by more than any stated margin, and it's otherwise too close to tell if one is within that margin. Signs are counted likewise. A percentage is null where the mean size is within the margin. Agreement between methods doesn't show that they're right.", "quantities": [{"quantity": "the reaction's enthalpy at 298 K, in kJ/mol", "methods_and_checks": ["Single points, in Gaussian bases, on PBE0-D3(BJ) structures, with shared vibrational and spin–orbit terms. CCSD(T) is in a triple-zeta basis, with MP2's correction to quadruple zeta. A member may never have been made. The check that follows covers only the members that are marked as within it. On 30 measured exchange enthalpies (nearly all the mean, per ligand, of replacing all of a centre's halides, methyls or hydrides with HF or water), ωB97M-V is off by a mean of 5 kJ/mol (11%), and passes the marks that were set beforehand."], "members": [{"member": "H2, which leaves H on the centre and gives H–NMe2", "ωB97M-V": 59.1, "PBE0-D3(BJ)": 62.7, "r²SCAN-D4": 76.6, "ωB97M(2)": 71.4, "CCSD(T)": 75.2}, {"member": "SiH4, which leaves H on the centre and gives SiH3–NMe2", "ωB97M-V": 25.3, "PBE0-D3(BJ)": 33.1, "r²SCAN-D4": 41.7, "ωB97M(2)": 37.9, "CCSD(T)": 40.3}, {"member": "HF, which leaves F on the centre and gives H–NMe2", "ωB97M-V": -113.9, "PBE0-D3(BJ)": -108.4, "r²SCAN-D4": -117.4, "ωB97M(2)": -104.4, "CCSD(T)": -95.2}, {"member": "NH3, which leaves NH2 on the centre and gives H–NMe2", "ωB97M-V": -1.0, "PBE0-D3(BJ)": 2.1, "r²SCAN-D4": 2.8, "ωB97M(2)": 5.4, "CCSD(T)": 6.9}, {"member": "H2O, which leaves OH on the centre and gives H–NMe2", "ωB97M-V": -55.4, "PBE0-D3(BJ)": -51.1, "r²SCAN-D4": -56.3, "ωB97M(2)": -47.5, "CCSD(T)": -42.5}], "agreement": {"margin": 4.0, "all methods": {"on_each_member's_sign": {"agree": 4, "disagree": 0, "too_close_to_tell": 1}, "on_each_pair's_order": {"agree": 10, "disagree": 0}}, "PBE0-D3(BJ) against ωB97M-V": {"on_each_member's_sign": {"agree": 4, "disagree": 0, "too_close_to_tell": 1}, "on_each_pair's_order": {"agree": 10, "disagree": 0}, "mean_difference": 4.86, "mean_absolute_difference_as_percent_of_the_mean_size": 9.5, "mean_absolute_difference_in_changes_between_members_as_percent_of_their_mean_size": 2.6}, "r²SCAN-D4 against ωB97M-V": {"on_each_member's_sign": {"agree": 4, "disagree": 0, "too_close_to_tell": 1}, "on_each_pair's_order": {"agree": 10, "disagree": 0}, "mean_difference": 6.66, "mean_absolute_difference_as_percent_of_the_mean_size": 16.5, "mean_absolute_difference_in_changes_between_members_as_percent_of_their_mean_size": 13.9}, "ωB97M(2) against ωB97M-V": {"on_each_member's_sign": {"agree": 4, "disagree": 0, "too_close_to_tell": 1}, "on_each_pair's_order": {"agree": 10, "disagree": 0}, "mean_difference": 9.74, "mean_absolute_difference_as_percent_of_the_mean_size": 19.1, "mean_absolute_difference_in_changes_between_members_as_percent_of_their_mean_size": 3.9}, "CCSD(T) against ωB97M-V": {"on_each_member's_sign": {"agree": 4, "disagree": 0, "too_close_to_tell": 1}, "on_each_pair's_order": {"agree": 10, "disagree": 0}, "mean_difference": 14.1, "mean_absolute_difference_as_percent_of_the_mean_size": 27.7, "mean_absolute_difference_in_changes_between_members_as_percent_of_their_mean_size": 5.8}}}, {"quantity": "the saddle point's enthalpy over the separate reactants at 298 K, in kJ/mol", "methods_and_checks": ["Single points, in Gaussian bases, on PBE0-D3(BJ) structures, with shared vibrational and spin–orbit terms. CCSD(T) is in a triple-zeta basis, with MP2's correction to quadruple zeta. A member may never have been made. The check that follows covers only the members that are marked as within it. A check on 9 measured activation energies (of β-hydride elimination from alkyls of B, Al and Ga, and of the decay of SiH4, Si2H6 and GeH4) missed its marks, as only 5 gave a saddle in PBE0. With ωB97M-V added for such saddles, 9 of the same cases give one, and ωB97M-V is off by a mean of 10 kJ/mol (6.3%), and most on Si2H6, whose saddle lies under its products. Its changes between like molecules are 83% off, and too few are clear for a verdict. Any complex of the two reactants isn't calculated here. Where a Lewis acid meets a base such as NH3 or H2O, the barrier from their complex can be higher by 100 kJ/mol or more."], "members": [{"member": "H2, which leaves H on the centre and gives H–NMe2", "ωB97M-V": 124.6, "PBE0-D3(BJ)": 111.1, "r²SCAN-D4": 110.9, "ωB97M(2)": 123.5, "CCSD(T)": 125.6}, {"member": "SiH4, which leaves H on the centre and gives SiH3–NMe2", "ωB97M-V": 81.9, "PBE0-D3(BJ)": 74.5, "r²SCAN-D4": 81.2, "ωB97M(2)": 81.2, "CCSD(T)": 82.2}, {"member": "HF, which leaves F on the centre and gives H–NMe2", "note": "The saddle lies below the separate reactants, which first bind to each other.", "ωB97M-V": -34.6, "PBE0-D3(BJ)": -33.6, "r²SCAN-D4": -40.2, "ωB97M(2)": -33.9, "CCSD(T)": -29.3}, {"member": "NH3, which leaves NH2 on the centre and gives H–NMe2", "ωB97M-V": 71.0, "PBE0-D3(BJ)": 64.1, "r²SCAN-D4": 59.9, "ωB97M(2)": 69.3, "CCSD(T)": 68.9}, {"member": "H2O, which leaves OH on the centre and gives H–NMe2", "ωB97M-V": 24.1, "PBE0-D3(BJ)": 21.9, "r²SCAN-D4": 12.9, "ωB97M(2)": 23.3, "CCSD(T)": 24.8}], "agreement": {"margin": 4.0, "all methods": {"on_each_member's_sign": {"agree": 5, "disagree": 0}, "on_each_pair's_order": {"agree": 10, "disagree": 0}}, "PBE0-D3(BJ) against ωB97M-V": {"on_each_member's_sign": {"agree": 5, "disagree": 0}, "on_each_pair's_order": {"agree": 10, "disagree": 0}, "mean_difference": -5.8, "mean_absolute_difference_as_percent_of_the_mean_size": 9.2, "mean_absolute_difference_in_changes_between_members_as_percent_of_their_mean_size": 9.1}, "r²SCAN-D4 against ωB97M-V": {"on_each_member's_sign": {"agree": 5, "disagree": 0}, "on_each_pair's_order": {"agree": 10, "disagree": 0}, "mean_difference": -8.46, "mean_absolute_difference_as_percent_of_the_mean_size": 12.6, "mean_absolute_difference_in_changes_between_members_as_percent_of_their_mean_size": 8.4}, "ωB97M(2) against ωB97M-V": {"on_each_member's_sign": {"agree": 5, "disagree": 0}, "on_each_pair's_order": {"agree": 10, "disagree": 0}, "mean_difference": -0.72, "mean_absolute_difference_as_percent_of_the_mean_size": 1.5, "mean_absolute_difference_in_changes_between_members_as_percent_of_their_mean_size": 1.4}, "CCSD(T) against ωB97M-V": {"on_each_member's_sign": {"agree": 5, "disagree": 0}, "on_each_pair's_order": {"agree": 10, "disagree": 0}, "mean_difference": 1.04, "mean_absolute_difference_as_percent_of_the_mean_size": 2.8, "mean_absolute_difference_in_changes_between_members_as_percent_of_their_mean_size": 4.1}}}]}